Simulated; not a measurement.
{"formula": "CrV6Sb3O24", "space_group": "R3", "property": "Mössbauer parameters", "of": {"nucleus": "121Sb"}, "method": {"name": "r²SCAN", "program": "dft", "known_error": "In our tests its isomer shifts missed 16 measured ones by 0.5 mm/s on average, and its quadrupole couplings missed 83 measured ones of various elements, three of them Sb's, by 10% in the median."}, "notes": ["Those differ slightly, which adds to the error of any difference between the runs, and can by itself fail a check.", "The parameters are for atoms at rest. Velocities are for the γ ray of 37.13 keV. They are calculated without the U, on the structure and in the magnetic order that r²SCAN+U gave. The coupling is eQVzz, for the ground level's tabulated quadrupole moment Q of −543 mb (Stone, IAEA, INDC(NDS)-0833, 2021). A site's number counts its element's sites in the structure's order.", "The hyperfine field rests on the calculated magnetic order, leaves out its orbital and dipolar parts, and isn't given as a value. At Sb in Pd₂MnSb it was 15% too large (Phys. Rev. C 13, OSTI 7362589).", "The isomer shift is against InSb, from the density at the nucleus by a straight line that is fitted to the measured shifts of 16 sites. In our tests that line put InSb itself at +0.47 mm/s, and not at zero. How well it ranks similar crystals hasn't been tested.", "Spin–orbit coupling is left out, which can move the gradients at and beside Sb. In our tests it moved some heavy elements' by next to nothing, and Bi's in Bi₂Se₃ by over half.", "The gradients are those of the magnetic state, whose order, uneven filling of the orbitals or slight distortion can give a site a gradient or an asymmetry that the structure's symmetry forbids.", "The remaining notes are on the crystal's structure and ground state.", "In our tests on oxides, the gap in r²SCAN with a U missed measured ones by 0.5 eV on average, and was about as often too wide as too narrow.", "r²SCAN+U can choose the wrong magnetic order, or give one to a crystal that really has none."], "caution": "The crystal's structure or ground state is in some doubt; see the notes after the results.", "values": {"sites": {"Sb1": {"isomer_shift_mm_per_s": 9.08, "quadrupole_coupling_mm_per_s": -0.22, "Vzz_1e21_V_per_m2": 0.49, "asymmetry": 0, "Vzz_axis": "along c", "contact_hyperfine_field_T": null}, "Sb2": {"isomer_shift_mm_per_s": 8.94, "quadrupole_coupling_mm_per_s": -0.05, "Vzz_1e21_V_per_m2": 0.117, "asymmetry": 0, "Vzz_axis": "along c", "contact_hyperfine_field_T": null}, "Sb3": {"isomer_shift_mm_per_s": 9.3, "quadrupole_coupling_mm_per_s": -0.1, "Vzz_1e21_V_per_m2": 0.22, "asymmetry": 0, "Vzz_axis": "along c", "contact_hyperfine_field_T": null}}, "mean_isomer_shift_mm_per_s": 9.11}, "structure": {"cell": {"a": 8.875, "c": 23.284}, "sites": [["Cr", "3a", 0, 0, -0.0045], ["V", "9b", 0.002, 0.2825, 0.1036], ["V", "9b", 0.0074, 0.7197, 0.6029], ["Sb", "3a", 0, 0, 0.2091], ["Sb", "3a", 0, 0, 0.4985], ["Sb", "3a", 0, 0, 0.7133], ["O", "9b", 0.071, 0.8628, 0.2558], ["O", "9b", -0.0154, 0.1692, 0.7629], ["O", "9b", 0.01, 0.1842, 0.0445], ["O", "9b", 0.0792, 0.8711, 0.5476], ["O", "9b", 0.1971, 0.4617, 0.8265], ["O", "9b", 0.1546, 0.6611, 0.6123], ["O", "9b", 0.2073, 0.4588, 0.1169], ["O", "9b", 0.1553, 0.6724, 0.3318]], "relaxed_in": "r²SCAN+U (U = 1 eV on Cr and 1 eV on V)", "starting_structure": "a guess, made by putting other elements into another crystal's structure, and relaxing or resizing it with learned potentials"}, "ground_state": {"method": "r²SCAN+U", "program": "dft", "energy_above_hull_meV_per_atom": 0, "magnetic_order": "ferromagnetic", "kind_of_order_is_decided_in_this_method": false}, "notes_on_the_results": {"notes": ["At Sb1 the calculation gives a contact hyperfine field of +4.7 T, counted as positive along the crystal's net spin moment.", "At Sb2 the calculation gives a contact hyperfine field of +1.7 T, counted as positive along the crystal's net spin moment.", "At Sb3 the calculation gives a contact hyperfine field of +8.9 T, counted as positive along the crystal's net spin moment.", "By Löwdin's projections, Sb1's valence shell holds 0.93 s and 1.69 p electrons, of which the p orbital along the axis of Vzz holds 0.56 electrons, and the two across it 0.56 each on average; Sb2's valence shell holds 0.94 s and 1.70 p electrons, of which the p orbital along the axis of Vzz holds 0.57 electrons, and the two across it 0.57 each on average; Sb3's valence shell holds 0.92 s and 1.68 p electrons, of which the p orbital along the axis of Vzz holds 0.56 electrons, and the two across it 0.56 each on average. These counts move charge from anions to cations, so they compare only between sites with like neighbours, and to about 0.03 electron. In our tests an imbalance of under 0.2 electron followed the gradient poorly. In a few test crystals an s electron was worth about −19 mm/s of shift, and a p electron +1.", "The remaining notes are on the crystal's structure and ground state.", "The crystal's relaxation moved far from the starting structure.", "The magnetic order is undecided, since the lowest states are too close to rank with confidence. The spins lie 8.9 Å or more apart and hardly couple, so they would be paramagnetic at all but the lowest temperatures.", "The gap depends on the order: in r²SCAN+U and on the same k-points, another state, with opposed spins and no net moment, has a gap that is 0.06 eV wider."]}, "run_times": {"this_property": ["r²SCAN single point, 2 runs (34 atoms, spin-polarised): 17 s (25 k-points) and 49 s (98 k-points) on 16 vCPUs (AMD EPYC).", "r²SCAN single point with electric field gradients (34 atoms, 98 k-points, spin-polarised): 72 s on 16 vCPUs (AMD EPYC).", "r²SCAN single point (34 atoms, 98 k-points, spin-polarised): 89 s on 16 vCPUs (AMD EPYC).", "Together these used 61 vCPU-minutes."]}}